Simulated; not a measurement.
{"formula": "Cs2Ag3Br5", "space_group": "C2/m", "property": "Bader charges", "method": {"name": "r²SCAN+rVV10, with Bader's analysis of the density", "program": "our DFT code", "known_error": "In our tests on over 100 crystals, our DFT code's and VASP's mean charges of an element differed by 0.01 e in the median, and by about 0.3 e at most, in perchlorates, where our DFT code's match a calculation with all the electrons."}, "notes": ["Sites are numbered by element in the order of the structure's list, and are given only where an element's atoms differ by 0.05 e or more.", "A Bader charge is not an oxidation state: in a salt it's usually smaller, and in an alloy it also counts how the atoms share the space.", "Our own script averages the atoms' charges, and gives any maximum of the density on a bond between two like atoms of a non-metal or metalloid to those atoms.", "The remaining notes are on the crystal's structure and ground state.", "r²SCAN+rVV10 puts Cu's and Ag's filled d levels too high, so such a compound's gap is typically 1 to 2 eV too narrow, and can close."], "values": {"mean_charges_e": {"Cs": 0.84, "Ag": 0.48, "Br": -0.62}, "charges_of_unlike_sites_e": {"Ag1": 0.52, "Ag2": 0.46, "Br1": -0.69, "Br2": -0.6, "Br3": -0.6}, "mean_basin_volumes_Å3": {"Cs": 37.1, "Ag": 20.9, "Br": 35.7}}, "structure": {"cell": {"a": 15.896, "b": 4.424, "c": 9.714, "beta": 112.29}, "sites": [["Cs", "4i", 0.1739, 0, 0.7128], ["Ag", "2a", 0, 0, 0], ["Ag", "4i", 0.4463, 0, 0.7424], ["Br", "2d", 0, 0.5, 0.5], ["Br", "4i", 0.1569, 0, 0.3237], ["Br", "4i", 0.3886, 0, 0.0382]], "relaxed_in": "r²SCAN+rVV10", "starting_structure": "a calculated one, made by putting other elements into a structure from the Materials Project or the Crystallography Open Database and relaxing it with the learned potential PET-OMat"}, "ground_state": {"method": "r²SCAN+rVV10", "program": "our DFT code", "energy_above_hull_meV_per_atom": 8, "magnetic_order": "none"}, "run_times": {"this_property": ["Our DFT code, r²SCAN+rVV10 single point with Bader charges (10 atoms, 120 k-points): 10 s on 16 vCPUs (Intel Xeon)."]}}